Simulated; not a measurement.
{"material": "C2/m As₂Te₃(100) on P4₂/ncm AuBr(001)", "family": "junctions of semiconductors and insulators", "design": {"substrate": "AuBr", "film": "As2Te3", "fit": 1}, "method": "One abrupt interface between two stoichiometric slabs in vacuum, at 0 K, with the film strained to the substrate. Indices are on the axes of each space group's standard setting. Each crystal was relaxed beforehand in r²SCAN+rVV10 in VASP. The learned potential PET-MAD ranked its faces and endings, and with D3 chose the arrangement, and but for magnetic metals and some other magnets set the film's thinning and inner displacements and each slab's far face, which DFT holds as they are. r²SCAN+rVV10 in our DFT code (PAW, 480 eV, dipole correction) relaxed up to 6 Å on each side of the interface, and the same atoms of each slab alone, for up to three pairs of endings. The values are those of the pair with the highest work of separation less the cost of its two cuts, which is the potential's less what the bare slabs gain in DFT. Band edges are those of the unstrained bulk crystals in HSE06, plus any spin–orbit shift from r²SCAN in VASP, lined up by the atoms' potentials in each slab's middle, and followed to the interface along any field there.", "check_against_measurements": {"summary": "The valence offsets were compared with published measurements on 103 pairs, whatever face was measured, and the conduction offsets on 40, many of them derived from measured gaps. They were 0.91 and 0.93 eV off (root mean square). Half of the valence offsets were within 0.38 eV, but 19 missed by over 1 eV, and the worst by 3.9 eV. Sorted afterwards, those with a face that is said to be made neutral by a partly filled plane, or with a warning of a field, did no better than predicting no change, and those with a gap of over 6 eV were about 1.2 eV off. The work and the dipole are unchecked. About a fifth of the library was added after this comparison: most of its magnets, ordered alloys and semimetals, every crystal of over 24 atoms, and those with Pr, Nd or a noble gas.", "properties": {"valence offset": {"bar": "missed, with a mean error in a change of 0.92 eV, against a bar of 0.35 and 1.76 for predicting no change", "least_change_taken_as_resolved": "0.95 eV"}, "conduction offset": {"bar": "missed, with a mean error in a change of 0.70 eV, against a bar of 0.35 and 1.42 for predicting no change", "least_change_taken_as_resolved": "0.95 eV"}}}, "known_limit": "Our DFT code often warns that a k-mesh, which is shifted off Γ, lacks the crystal's symmetry. For 107 bulk crystals with that warning, the HSE06 gaps were within 0.1 eV of VASP's. Its effect on the slabs is untested.", "warnings": ["Spin–orbit coupling may close or invert As₂Te₃'s gap, which these edges don't allow for, so they may be out by a few tenths of an eV.", "Nothing tests how far the two crystals would react in time, or whether this interface could be grown. Other faces, endings or oxygen contents can give very different values."], "caution": "Some of these results are doubtful; see the notes after them.", "substrate": {"formula": "AuBr", "space_group": "P4_2/ncm", "lattice_lengths_A": [4.184, 4.184, 12.564], "face": "(001)", "cells_in_the_ending": 1, "outer_planes_before_relaxing": "Br, Au₂ at 2.0 Å", "on_the_relaxed_bare_face": "each element's outermost atom lies at a depth of 0.0 Å for Br and 2.0 Å for Au", "hse06_gap_eV": 2.5, "r2scan_rvv10_gap_without_spin_orbit_coupling_eV": 1.82, "spin_orbit_coupling_included": true, "bare_ionisation_energy_eV": 5.8, "bare_electron_affinity_eV": 3.3}, "film": {"formula": "As2Te3", "space_group": "C2/m", "lattice_lengths_A": [14.653, 4.022, 10.022], "face": "(100)", "cells_in_the_ending": 1, "outer_planes_before_relaxing": "Te, AsTe at 1.3 Å, AsTe at 2.6 Å", "on_the_relaxed_bare_face": "each element's outermost atom lies at a depth of 0.0 Å for Te and 1.2 Å for As", "note": "The lattice lengths are the unstrained crystal's, and the bare levels the strained film's.", "hse06_gap_eV": 0.67, "r2scan_rvv10_gap_without_spin_orbit_coupling_eV": 0.57, "spin_orbit_coupling_included": true, "bare_ionisation_energy_eV": 4.92, "bare_electron_affinity_eV": 4.25}, "fit": "2 cells of As₂Te₃(100) on 5 of AuBr(001), with [010] along [100], in 87.5 Å² and 140 atoms; the film is strained by +4.4% and +4.0% in the plane and −1.8% along its normal", "values": {"valence_offset_eV": 0.98, "conduction_offset_eV": -0.86, "work_of_separation_J_per_m2": 0.19, "shortest_distance_across_A": 3.52, "interface_dipole_eV": 0.09, "alignment": "straddling (type I), with the lower conduction edge in As₂Te₃ and the higher valence edge in As₂Te₃"}, "standard_errors": {}, "definitions": {"valence_offset_eV": "The film's valence edge less the substrate's.", "conduction_offset_eV": "The film's conduction edge less the substrate's.", "work_of_separation_J_per_m2": "The energy to part the interface into two relaxed slabs, with the film still strained.", "shortest_distance_across_A": "The shortest distance between an atom of the substrate and one of the film.", "interface_dipole_eV": "How far joining raises the film's levels against the substrate's, from where a common vacuum level puts them."}, "search": ["the learned potential PET-MAD, with D3's dispersion, relaxed 32 placings, and has a work of separation of 0.20 J/m² for this one", "AuBr ends, before relaxing and in one cell of its face, in Br, Au₂ at 2.0 Å", "As₂Te₃ ends, before relaxing and in one cell of its face, in Te, AsTe at 1.3 Å, AsTe at 2.6 Å"], "other_endings": [], "bonding": "shortest distance across 3.52 Å (Te–Br, the film's atom first); contacts within 1.17 times their covalent radii and 0.7 Å of both atoms' shortest: none", "structure": {"cell_A": [[4.184, 0.0, 0.0], [0.0, 20.918, 0.0], [0.0, 0.0, 60.48]], "symbols": "Br Au Au Br Br Au Au Br Br Au Au Br Br Au Au Br Br Au Au Br Br Au Au Br Br Au Au Br Br Au Au Br Br Au Au Br Br Au Au Br Br Au Au Br Br Au Au Br Br Au Au Br Br Au Au Br Br Au Au Br Te As Te As Te Te As Te As Te Te As Te As Te Te As Te As Te Te As Te As Te Te As Te As Te Te As Te As Te Te As Te As Te Te As Te As Te Te As Te As Te Te As Te As Te Te As Te As Te Te As Te As Te Te As Te As Te Te As Te As Te Te As Te As Te", "substrate_atoms": 60, "positions_from_the_learned_potential_A": [[0.0, 2.09, 6.91], [1.05, 1.04, 8.9], [3.14, 3.13, 8.91], [2.09, 20.91, 10.89], [0.0, 2.09, 13.19], [3.14, 1.05, 15.18], [1.05, 3.14, 15.18], [2.09, 0.0, 17.17], [4.14, 2.16, 19.55], [1.03, 1.0, 21.45], [3.14, 3.12, 21.61], [2.04, 20.69, 23.36], [0.0, 6.27, 6.91], [1.05, 5.22, 8.9], [3.14, 7.31, 8.91], [2.09, 4.18, 10.89], [0.0, 6.28, 13.19], [3.14, 5.23, 15.18], [1.05, 7.32, 15.18], [2.09, 4.18, 17.17], [0.04, 6.23, 19.63], [1.08, 5.21, 21.65], [3.17, 7.33, 21.58], [2.13, 4.14, 23.65], [0.0, 10.46, 6.91], [1.05, 9.41, 8.9], [3.14, 11.5, 8.91], [2.09, 8.36, 10.89], [0.0, 10.46, 13.19], [3.14, 9.41, 15.18], [1.05, 11.5, 15.18], [2.09, 8.37, 17.17], [0.06, 10.38, 19.44], [1.1, 9.42, 21.48], [3.2, 11.53, 21.35], [2.11, 8.45, 23.54], [0.0, 14.64, 6.91], [1.05, 13.59, 8.9], [3.14, 15.68, 8.91], [2.09, 12.54, 10.89], [0.0, 14.64, 13.19], [3.14, 13.6, 15.18], [1.05, 15.69, 15.18], [2.09, 12.55, 17.17], [4.13, 14.68, 19.35], [1.07, 13.64, 21.29], [3.14, 15.71, 21.39], [2.2, 12.71, 23.29], [0.0, 18.82, 6.91], [1.05, 17.78, 8.9], [3.14, 19.87, 8.91], [2.09, 16.73, 10.89], [0.0, 18.83, 13.19], [3.14, 17.78, 15.18], [1.05, 19.87, 15.18], [2.09, 16.73, 17.17], [0.08, 18.79, 19.38], [1.08, 17.73, 21.4], [3.16, 19.8, 21.33], [2.11, 16.7, 23.44], [0.06, 13.44, 53.57], [2.15, 12.13, 52.39], [2.15, 16.74, 52.18], [0.05, 15.15, 51.04], [0.06, 9.51, 50.85], [2.15, 13.26, 50.04], [2.15, 18.14, 49.81], [0.06, 16.51, 48.67], [0.06, 10.8, 48.56], [2.15, 9.51, 47.36], [2.16, 13.9, 46.4], [0.06, 12.61, 45.2], [0.06, 17.37, 45.02], [2.15, 15.73, 43.93], [2.15, 10.19, 43.7], [0.06, 13.83, 42.89], [0.06, 18.76, 42.66], [2.15, 17.12, 41.56], [2.15, 11.42, 41.39], [0.06, 10.13, 40.19], [0.07, 14.52, 39.22], [2.16, 13.23, 38.02], [2.15, 17.99, 37.85], [0.06, 16.35, 36.76], [0.06, 10.81, 36.53], [2.15, 14.45, 35.71], [2.15, 8.92, 35.48], [0.06, 17.74, 34.39], [0.06, 12.03, 34.21], [2.15, 10.74, 33.01], [2.16, 15.14, 32.05], [0.06, 13.95, 30.73], [0.05, 18.71, 30.71], [2.13, 17.1, 29.56], [2.15, 11.45, 29.37], [0.05, 15.28, 28.47], [0.04, 9.54, 28.4], [2.14, 18.52, 27.22], [2.14, 12.47, 26.96], [0.04, 11.09, 25.88], [0.06, 2.98, 53.57], [2.15, 1.67, 52.39], [2.15, 6.28, 52.18], [0.05, 4.69, 51.04], [0.06, 19.97, 50.85], [2.15, 2.8, 50.04], [2.15, 7.69, 49.81], [0.06, 6.06, 48.67], [0.06, 0.34, 48.56], [2.15, 19.97, 47.36], [2.16, 3.44, 46.4], [0.06, 2.15, 45.2], [0.06, 6.91, 45.02], [2.15, 5.27, 43.93], [2.15, 20.65, 43.7], [0.06, 3.37, 42.89], [0.06, 8.3, 42.66], [2.15, 6.66, 41.56], [2.15, 0.96, 41.39], [0.06, 20.58, 40.19], [0.07, 4.06, 39.22], [2.16, 2.77, 38.02], [2.15, 7.53, 37.85], [0.06, 5.89, 36.76], [0.06, 0.35, 36.53], [2.15, 3.99, 35.71], [2.15, 19.38, 35.48], [0.06, 7.28, 34.39], [0.06, 1.58, 34.21], [2.15, 0.28, 33.01], [2.16, 4.68, 32.05], [0.06, 3.45, 30.76], [0.05, 8.19, 30.81], [2.14, 6.59, 29.67], [2.15, 1.07, 29.42], [0.06, 4.83, 28.54], [0.04, 20.14, 28.36], [2.15, 7.95, 27.28], [2.13, 2.34, 27.12], [0.03, 1.07, 25.92]], "relaxed_positions_A": [[0.0, 2.09, 6.91], [1.05, 1.04, 8.9], [3.14, 3.13, 8.91], [2.09, 20.91, 10.89], [0.0, 2.09, 13.19], [3.14, 1.05, 15.18], [1.05, 3.14, 15.18], [2.09, 0.0, 17.17], [4.14, 2.16, 19.55], [1.03, 1.01, 21.45], [3.13, 3.12, 21.61], [2.04, 20.7, 23.34], [0.0, 6.27, 6.91], [1.05, 5.22, 8.9], [3.14, 7.31, 8.91], [2.09, 4.18, 10.89], [0.0, 6.28, 13.19], [3.14, 5.23, 15.18], [1.05, 7.32, 15.18], [2.09, 4.18, 17.17], [0.05, 6.23, 19.63], [1.08, 5.21, 21.65], [3.17, 7.33, 21.57], [2.12, 4.14, 23.63], [0.0, 10.46, 6.91], [1.05, 9.41, 8.9], [3.14, 11.5, 8.91], [2.09, 8.36, 10.89], [0.0, 10.46, 13.19], [3.14, 9.41, 15.18], [1.05, 11.5, 15.18], [2.09, 8.37, 17.17], [0.06, 10.38, 19.43], [1.1, 9.42, 21.47], [3.2, 11.52, 21.35], [2.1, 8.44, 23.51], [0.0, 14.64, 6.91], [1.05, 13.59, 8.9], [3.14, 15.68, 8.91], [2.09, 12.54, 10.89], [0.0, 14.64, 13.19], [3.14, 13.6, 15.18], [1.05, 15.69, 15.18], [2.09, 12.55, 17.17], [4.13, 14.68, 19.36], [1.07, 13.64, 21.3], [3.14, 15.72, 21.39], [2.2, 12.7, 23.28], [0.0, 18.82, 6.91], [1.05, 17.78, 8.9], [3.14, 19.87, 8.91], [2.09, 16.73, 10.89], [0.0, 18.83, 13.19], [3.14, 17.78, 15.18], [1.05, 19.87, 15.18], [2.09, 16.73, 17.17], [0.09, 18.79, 19.37], [1.08, 17.73, 21.39], [3.16, 19.8, 21.33], [2.11, 16.72, 23.42], [0.04, 13.5, 53.55], [2.14, 12.2, 52.38], [2.13, 16.81, 52.17], [0.03, 15.21, 51.02], [0.04, 9.58, 50.84], [2.13, 13.32, 50.03], [2.13, 18.21, 49.8], [0.04, 16.58, 48.65], [0.04, 10.87, 48.55], [2.13, 9.57, 47.35], [2.14, 13.97, 46.39], [0.05, 12.68, 45.19], [0.04, 17.44, 45.01], [2.13, 15.8, 43.92], [2.14, 10.26, 43.69], [0.04, 13.9, 42.87], [0.04, 18.83, 42.64], [2.13, 17.18, 41.55], [2.14, 11.48, 41.38], [0.04, 10.19, 40.17], [0.05, 14.59, 39.21], [2.14, 13.3, 38.01], [2.13, 18.06, 37.84], [0.04, 16.41, 36.74], [0.04, 10.87, 36.51], [2.13, 14.52, 35.7], [2.13, 8.99, 35.47], [0.04, 17.8, 34.37], [0.04, 12.1, 34.2], [2.13, 10.81, 33.0], [2.14, 15.21, 32.04], [0.05, 13.96, 30.73], [0.04, 18.68, 30.69], [2.14, 17.09, 29.55], [2.14, 11.46, 29.38], [0.05, 15.27, 28.47], [0.04, 9.55, 28.42], [2.13, 18.57, 27.23], [2.13, 12.49, 27.0], [0.04, 11.07, 25.9], [0.04, 3.04, 53.55], [2.14, 1.74, 52.38], [2.13, 6.35, 52.17], [0.03, 4.75, 51.02], [0.04, 20.04, 50.84], [2.13, 2.86, 50.03], [2.13, 7.75, 49.8], [0.04, 6.12, 48.65], [0.04, 0.41, 48.55], [2.13, 20.03, 47.35], [2.14, 3.51, 46.39], [0.05, 2.22, 45.19], [0.04, 6.98, 45.01], [2.13, 5.34, 43.92], [2.14, 20.71, 43.69], [0.04, 3.44, 42.87], [0.04, 8.37, 42.64], [2.13, 6.73, 41.55], [2.14, 1.02, 41.38], [0.04, 20.65, 40.17], [0.05, 4.13, 39.21], [2.14, 2.84, 38.01], [2.13, 7.6, 37.84], [0.04, 5.95, 36.74], [0.04, 0.41, 36.51], [2.13, 4.06, 35.7], [2.13, 19.44, 35.47], [0.04, 7.34, 34.37], [0.04, 1.64, 34.2], [2.13, 0.35, 33.0], [2.14, 4.75, 32.04], [0.05, 3.45, 30.78], [0.05, 8.13, 30.78], [2.14, 6.56, 29.65], [2.13, 1.1, 29.44], [0.05, 4.79, 28.52], [0.04, 20.15, 28.39], [2.14, 8.0, 27.27], [2.12, 2.35, 27.15], [0.04, 1.06, 25.94]], "largest_force_eV_per_A": 0.041}, "notes_on_the_results": {"warnings": ["The calculated cell of AuBr differs in shape from its measured one by over 5%, so the fit and the strains may not be the real crystal's."]}, "run_times": ["structure search with the learned potential PET-MAD and D3 (140 atoms): 320 s on 16 vCPUs (AMD EPYC).", "r²SCAN+rVV10 potentials and edges of a bulk crystal in our DFT code, 2 runs (8 to 10 atoms): 5 to 6 s each on 16 vCPUs (AMD EPYC).", "HSE06 band edges of a bulk crystal in our DFT code, 2 runs (8 to 10 atoms): 9 to 19 s each on 16 vCPUs (AMD EPYC).", "r²SCAN+rVV10 relaxation of a slab in our DFT code, 3 runs (60 to 140 atoms): 165 to 735 s each on 16 vCPUs (Intel Xeon).", "r²SCAN+rVV10 single point of a slab in our DFT code, 3 runs (60 to 140 atoms): 74 to 343 s each on 16 vCPUs (AMD EPYC, Intel Xeon)."]}